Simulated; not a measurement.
{"series": "The Σ13 (001) twist boundary in fcc crystals", "what_changes": "the crystal", "about": "These values are gathered from the members' own records, and the series may have further members that aren't given here. A pair of members is compared in the methods that have both. The methods disagree on it if two put it in opposite orders, each by more than any stated margin, and it's otherwise too close to tell if one is within that margin. Signs are counted likewise. A percentage is null where the mean size is within the margin. Agreement between methods doesn't show that they're right.", "quantities": [{"quantity": "the boundary's energy, in J/m²", "methods_and_checks": ["DFT at 0 K in the DFT code, on the lowest form that a search with potentials found, but for any that was set aside. r²SCAN relaxed it, and PBEsol and RPBE are single points, scaled to their own bulk volumes. The parted faces keep the boundary's repeat, with no larger reconstruction, and may keep part of the boundary. This sort missed its lab check, of clean boundaries in metals. The median of three of our higher-energy boundaries stood for a polycrystal. The energies were measured hot, and ours are at 0 K. Works of separation are unchecked."], "members": [{"member": "Al", "r²SCAN": 0.477, "PBEsol": 0.395, "RPBE": 0.347}, {"member": "Cu", "r²SCAN": 0.747, "PBEsol": 0.773, "RPBE": 0.61}, {"member": "Ir", "r²SCAN": 1.387, "PBEsol": 1.518, "RPBE": 1.276}, {"member": "Rh", "r²SCAN": 1.195, "PBEsol": 1.332, "RPBE": 1.086}], "agreement": {"margin": 0.02, "all methods": {"on_each_member's_sign": {"agree": 4, "disagree": 0}, "on_each_pair's_order": {"agree": 6, "disagree": 0}}, "PBEsol against r²SCAN": {"on_each_member's_sign": {"agree": 4, "disagree": 0}, "on_each_pair's_order": {"agree": 6, "disagree": 0}, "mean_difference": 0.053, "mean_absolute_difference_as_percent_of_the_mean_size": 9.9, "mean_absolute_difference_in_changes_between_members_as_percent_of_their_mean_size": 24.0}, "RPBE against r²SCAN": {"on_each_member's_sign": {"agree": 4, "disagree": 0}, "on_each_pair's_order": {"agree": 6, "disagree": 0}, "mean_difference": -0.122, "mean_absolute_difference_as_percent_of_the_mean_size": 12.8, "mean_absolute_difference_in_changes_between_members_as_percent_of_their_mean_size": 3.2}}}, {"quantity": "the work of separation, in J/m²", "methods_and_checks": ["DFT at 0 K in the DFT code, on the lowest form that a search with potentials found, but for any that was set aside. r²SCAN relaxed it, and PBEsol and RPBE are single points, scaled to their own bulk volumes. The parted faces keep the boundary's repeat, with no larger reconstruction, and may keep part of the boundary. This sort missed its lab check, of clean boundaries in metals. The median of three of our higher-energy boundaries stood for a polycrystal. The energies were measured hot, and ours are at 0 K. Works of separation are unchecked."], "members": [{"member": "Al", "r²SCAN": 1.67, "PBEsol": 1.79, "RPBE": 1.38}, {"member": "Cu", "r²SCAN": 2.76, "PBEsol": 2.9, "RPBE": 1.92}, {"member": "Ir", "r²SCAN": 4.94, "PBEsol": 5.12, "RPBE": 4.02}, {"member": "Rh", "r²SCAN": 4.11, "PBEsol": 4.35, "RPBE": 3.21}], "agreement": {"margin": 0.04, "all methods": {"on_each_member's_sign": {"agree": 4, "disagree": 0}, "on_each_pair's_order": {"agree": 6, "disagree": 0}}, "PBEsol against r²SCAN": {"on_each_member's_sign": {"agree": 4, "disagree": 0}, "on_each_pair's_order": {"agree": 6, "disagree": 0}, "mean_difference": 0.17, "mean_absolute_difference_as_percent_of_the_mean_size": 5.0, "mean_absolute_difference_in_changes_between_members_as_percent_of_their_mean_size": 3.6}, "RPBE against r²SCAN": {"on_each_member's_sign": {"agree": 4, "disagree": 0}, "on_each_pair's_order": {"agree": 6, "disagree": 0}, "mean_difference": -0.738, "mean_absolute_difference_as_percent_of_the_mean_size": 21.9, "mean_absolute_difference_in_changes_between_members_as_percent_of_their_mean_size": 17.5}}}, {"quantity": "the excess volume, in Å³/Å²", "methods_and_checks": ["DFT at 0 K in the DFT code, on the lowest form that a search with potentials found, but for any that was set aside. r²SCAN relaxed it, and PBEsol and RPBE are single points, scaled to their own bulk volumes. The parted faces keep the boundary's repeat, with no larger reconstruction, and may keep part of the boundary. This sort missed its lab check, of clean boundaries in metals. The median of three of our higher-energy boundaries stood for a polycrystal. The energies were measured hot, and ours are at 0 K. Works of separation are unchecked."], "members": [{"member": "Al", "r²SCAN": 0.27}, {"member": "Cu", "r²SCAN": 0.25}, {"member": "Ir", "r²SCAN": 0.26}, {"member": "Rh", "r²SCAN": 0.24}]}]}